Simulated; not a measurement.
{"formula": "Ti4CrMn5", "space_group": "P4/mmm", "property": "orbital make-up of the electronic states", "method": {"name": "r²SCAN, with Löwdin's projections of the states", "program": "our DFT code", "known_error": "In our tests on 61 crystals, our DFT code and VASP agreed within 0.05 eV on a centre and 1 point on a share nine times in ten, but another choice of orbitals often changes a share by 10 to 60% of itself, and typically moves a centre by 0.1 eV, or by 0.3 for an early metal's d and 0.7 for a metal's p."}, "notes": ["Our DFT code projects the states on free atoms' orbitals, made orthogonal by Löwdin's method, and our own script averages over energy, so counts and shares are approximate.", "A shell's centre is the mean energy of the middle 80% of its filled states, over all its element's atoms, and its marks are the means around their 10% and 90% points. Its count includes its share of the bonds, so a formally empty shell has one too.", "Energies are from the Fermi level, and states are counted down to −12 eV, or −17 for Ti 3d and Cr 3d. A shell may have gaps between its marks, so its centre is a mean and needn't be a level. Weight in a distant band can pull a mark far out, and the centre too.", "Densities of states are of both spins, and are converged to about 5%, except beside narrow peaks and in dips. Those at the Fermi level are averaged over about 0.1 eV, so beside a steep edge they take in its tail.", "The rest of the states lies in shells that aren't named, such as most elements' outer s, or in no orbital, as between the atoms. Most metals' empty p shells aren't projected on, so their neighbours' counts and shares take in part of that weight.", "The remaining notes are on the crystal's structure and ground state.", "r²SCAN puts the magnetic metals Cr, Fe and Co too low in energy beside many of their compounds, so one that has been made can seem unstable, most of all where that element is among its competing phases.", "r²SCAN can give a metal moments that are too large, or that the real one lacks, and can choose the wrong order.", "r²SCAN's large moments on Mn made several metals' volumes over 5% too large in our tests."], "values": {"filled_shells": {"Ti 3d": {"electrons_per_atom": 3.0, "centre_eV": -1.75, "lower_mark_eV": -3.4, "upper_mark_eV": -0.4}, "Cr 3d": {"electrons_per_atom": 5.0, "centre_eV": -2.74, "lower_mark_eV": -4.1, "upper_mark_eV": -1.3}, "Mn 3d": {"electrons_per_atom": 5.8, "centre_eV": -2.2, "lower_mark_eV": -3.6, "upper_mark_eV": -0.6}}, "states_at_the_fermi_level_per_eV_per_atom": 0.82, "mean_states_per_eV_per_atom_in_ranges_from_the_fermi_level": {"−1.5 to 0 eV": 1.07, "−0.3 to 0 eV": 0.91, "0 to 0.3 eV": 0.81, "0 to 1.5 eV": 0.92}, "shares_at_the_fermi_level_percent": {"Mn 3d": 47, "Ti 3d": 30, "Cr 3d": 6, "the rest": 17}, "states_at_the_fermi_level_per_eV_per_atom_of_its_element": {"Ti 3d": 0.62, "Cr 3d": 0.46, "Mn 3d": 0.77}}, "structure": {"cell": {"a": 3.015, "c": 15.341}, "sites": [["Ti", "2g", 0, 0, 0.2042], ["Ti", "2g", 0, 0, 0.3961], ["Cr", "1a", 0, 0, 0], ["Mn", "1d", 0.5, 0.5, 0.5], ["Mn", "2h", 0.5, 0.5, 0.0975], ["Mn", "2h", 0.5, 0.5, 0.3001]], "relaxed_in": "r²SCAN", "starting_structure": "a calculated one from the Alexandria database"}, "ground_state": {"method": "r²SCAN", "program": "our DFT code", "energy_above_hull_meV_per_atom": 11, "magnetic_order": "ferrimagnetic"}, "notes_on_the_results": {"notes": ["Within 1.5 eV of the Fermi level the density of states, per eV and atom and averaged over about 0.1 eV, is highest (1.33) at the lower end of that range. Within 1.5 eV of the Fermi level it is lowest (0.62) at +0.55 eV."]}, "run_times": {"this_property": ["Our DFT code, r²SCAN single point with density of states (10 atoms, 432 k-points, 2,420-point k-mesh for the density of states, spin-polarised): 52 s on 16 vCPUs (AMD EPYC)."]}}